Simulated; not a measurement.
{"formula": "NiRh4Pt3", "space_group": "I4/mmm", "property": "orbital make-up of the electronic states", "method": {"name": "r²SCAN, with Löwdin's projections of the states", "program": "our DFT code", "known_error": "In our tests on 61 crystals, our DFT code and VASP agreed within 0.05 eV on a centre and 1 point on a share nine times in ten, but another choice of orbitals often changes a share by 10 to 60% of itself, and typically moves a centre by 0.1 eV, or by 0.3 for an early metal's d and 0.7 for a metal's p."}, "notes": ["Our DFT code projects the states on free atoms' orbitals, made orthogonal by Löwdin's method, and our own script averages over energy, so counts and shares are approximate.", "A shell's centre is the mean energy of the middle 80% of its filled states, over all its element's atoms, and its marks are the means around their 10% and 90% points. Its count includes its share of the bonds, so a formally empty shell has one too.", "Energies are from the Fermi level, and states are counted down to −12 eV. A shell may have gaps between its marks, so its centre is a mean and needn't be a level. Weight in a distant band can pull a mark far out, and the centre too.", "Densities of states are of both spins, and are converged to about 5%, except beside narrow peaks and in dips. Those at the Fermi level are averaged over about 0.1 eV, so beside a steep edge they take in its tail.", "The rest of the states lies in shells that aren't named, such as most elements' outer s, or in no orbital, as between the atoms. Most metals' empty p shells aren't projected on, so their neighbours' counts and shares take in part of that weight.", "These states are calculated without spin–orbit coupling, which would split Pt 5d.", "The remaining notes are on the crystal's structure and ground state.", "r²SCAN can give a metal moments that are too large, or that the real one lacks, and can choose the wrong order."], "structure": {"cell": {"a": 3.819, "c": 15.411}, "sites": [["Ni", "2a", 0, 0, 0], ["Rh", "8g", 0, 0.5, 0.1212], ["Pt", "2b", 0, 0, 0.5], ["Pt", "4e", 0, 0, 0.2507]], "relaxed_in": "r²SCAN", "starting_structure": "a calculated one from the Alexandria database"}, "values": {"filled_shells": {"Ni 3d": {"electrons_per_atom": 8.7, "centre_eV": -2.31, "lower_mark_eV": -4.4, "upper_mark_eV": -0.7}, "Rh 4d": {"electrons_per_atom": 8.2, "centre_eV": -2.83, "lower_mark_eV": -5.7, "upper_mark_eV": -0.6}, "Pt 5d": {"electrons_per_atom": 8.8, "centre_eV": -3.87, "lower_mark_eV": -6.1, "upper_mark_eV": -1.0}}, "states_at_the_fermi_level_per_eV_per_atom": 1.24, "mean_states_per_eV_per_atom_in_ranges_from_the_fermi_level": {"−1.5 to 0 eV": 1.36, "−0.3 to 0 eV": 1.25, "0 to 0.3 eV": 1.28, "0 to 1.5 eV": 0.83}, "shares_at_the_fermi_level_percent": {"Rh 4d": 57, "Pt 5d": 26, "Ni 3d": 11, "the rest": 5}, "states_at_the_fermi_level_per_eV_per_atom_of_its_element": {"Ni 3d": 1.1, "Rh 4d": 1.42, "Pt 5d": 0.87}}, "ground_state": {"method": "r²SCAN", "program": "our DFT code", "energy_above_hull_meV_per_atom": 33, "magnetic_order": "ferromagnetic"}, "notes_on_the_results": {"notes": ["Within 1.5 eV of the Fermi level the density of states, per eV and atom and averaged over about 0.1 eV, is highest (1.59) at −0.90 eV. Within 1.5 eV of the Fermi level it is lowest (0.24) at the upper end of that range."]}, "run_times": {"this_property": ["Our DFT code, r²SCAN single point with density of states (8 atoms, 10×10×10 k-mesh, 18×18×18 k-mesh for the density of states, spin-polarised): 72 s on 16 vCPUs (AMD EPYC)."]}}